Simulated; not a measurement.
{"material": "amorphous SiO₂/largely crystalline HfO₂ with an oxide layer of 50% V and 50% Zr", "family": "dipole layers between amorphous silica and largely crystalline hafnia", "design": {"dopant": "V", "codopant": "Zr", "share": 50}, "added_cations_1e14_per_cm2": {"V": 3.63, "Zr": 3.63}, "method": "Learned potentials made this structure. NEP89 quenched the two films, and PET-MAD relaxed them, and then, with every mass set to 25 u, melted the middle of the stack at 5000 K, held it at 3200 K for 4.5 ps, cooled it to 1400 K in 9 ps and then to 100 K, and relaxed it. r²SCAN at 500 eV (PAW, Γ point, dipole correction) then relaxed it for up to 12 steps, towards 0.12 eV/Å. Atoms tagged 0 stayed where the potentials put them, and those tagged 2 moved as one body. The undoped stacks' and crystalline oxides' values were calculated beforehand in the DFT code, with the same PAW files. A threshold shift is the vacuum step of a blank, which is the same stack with a layer of HfO₂, less this stack's.", "check_against_measurements": "This method missed its check: for six elements, differences between mean shifts were 0.32 V off, where 0.25 was allowed and predicting no change gives 0.44. That supports a large change's direction, and not its size. The other quantities are unchecked. No measured shift was compared for V. No measured shift was compared for Zr.", "limits": "There is no silicon channel, gate metal or fixed charge, and the layer was put at the interface by hand. The potentials have no explicit long-range electrostatics. PET-MAD's energies favour large dipoles more than r²SCAN's do, so it probably exaggerates differences between layers. The slab's free faces can set its gap. The melt's height is fixed by an assumed volume for each oxide, which the added thickness mostly repeats.", "note": "This is one small glass. Its step scatters from glass to glass by 0.6 to 1.2 V, depending on the layer, so only the mean of many is a prediction. A state's shares are as the DFT code divides it among the atoms, and another division would give other shares.", "zero_of_the_shifts": "The blank only adds HfO₂ to HfO₂, which should shift nothing, yet its vacuum step lies 0.26 ± 0.05 V from that of the stack with no layer, for an unknown cause. So the zero of these shifts is unsure by about that much, and those from the blank were mostly more negative than the measured ones. This layer's mean shift is negative from the blank and positive from the stack with no layer, so the calculation doesn't show which way it moves a threshold.", "threshold_shift_of_all_cells_V": {"mean": -0.211, "standard_error": 0.069, "cells": 127, "mean_from_the_stack_with_no_layer": 0.052}, "r2SCAN": {"vacuum_step_hafnia_less_silica_eV": -1.364, "slab_gap_eV": 2.006, "highest_filled_state_shares": {"O": 0.93, "Si": 0.0, "Hf": 0.02, "V": 0.04, "Zr": 0.01}, "lowest_empty_state_shares": {"O": 0.26, "Si": 0.0, "Hf": 0.02, "V": 0.7, "Zr": 0.02}, "threshold_shift_V": -0.229, "largest_force_left_eV_per_angstrom": 0.115, "dopants": {"V": {"effective_coordination_number": 3.72, "oxygen_bond_angstrom": 1.722, "share_of_its_oxygens_on_Si": 0.06, "share_of_its_oxygens_on_Hf": 0.44}, "Zr": {"effective_coordination_number": 4.35, "oxygen_bond_angstrom": 2.014, "share_of_its_oxygens_on_Si": 0.07, "share_of_its_oxygens_on_Hf": 0.33}}, "Si_O_Si_bridges": 47, "oxygens_on_one_Si": 2, "O_O_bonds": 0}, "structure_from_the_learned_potentials": {"cell_angstrom": [10.5, 10.5, 30.0], "elements": "O O O Si O O Si O O Si Si Si O O Si Si O Si O Si O Si Si Si O O Si O Si O O O Si Si O O Si O O Si O O Si O O O O O O O O O O Si O Si Si O O Si O O O O O O O O Si O O O O O O O Hf Hf Hf Hf Hf Hf O Hf O Hf O O O O Hf O Hf O O O Hf O O Hf O O O O O O Hf Hf O O O O Hf Hf O O O O O O O O O O Hf O O O O O Hf Hf Hf Hf O Hf O Hf O O O O O Hf O O V O O O O O V Zr Zr O O O O O V O O O Zr Zr O O O V", "tags": "10010000100000111011110111110010001010000100001011110011000110000111010121122221211111121222112222112211111121212121211121222121221122221212122111111111111111111111111111", "positions_angstrom": [[1.188, 10.493, 12.828], [1.394, 6.51, 7.64], [8.62, 4.161, 5.383], [0.362, 6.675, 11.287], [8.257, 10.079, 8.923], [5.277, 7.773, 5.855], [3.845, 8.242, 6.423], [9.301, 0.424, 6.821], [5.393, 8.157, 10.417], [4.896, 7.31, 9.134], [1.675, 0.043, 9.009], [8.517, 4.153, 8.511], [9.757, 8.275, 7.554], [2.667, 0.768, 7.972], [8.376, 10.175, 10.539], [7.0, 2.452, 11.276], [5.669, 2.39, 12.228], [6.628, 7.547, 6.709], [4.124, 6.034, 9.853], [2.608, 0.044, 12.079], [4.072, 2.11, 10.121], [6.553, 7.854, 11.536], [4.367, 3.67, 6.426], [4.307, 8.004, 13.192], [9.898, 10.1, 11.055], [9.691, 5.7, 11.874], [8.242, 5.204, 11.364], [0.432, 7.99, 12.234], [2.022, 5.938, 6.258], [6.277, 7.185, 8.276], [7.759, 8.84, 11.202], [3.202, 4.806, 6.291], [3.911, 0.792, 6.961], [8.727, 9.536, 7.472], [6.508, 2.728, 9.744], [3.847, 7.892, 8.027], [10.43, 9.52, 12.483], [3.892, 2.138, 6.003], [4.679, 3.568, 8.015], [0.535, 7.675, 8.361], [0.061, 2.708, 6.552], [7.876, 3.689, 11.866], [7.195, 4.681, 6.054], [7.486, 8.92, 6.641], [1.434, 8.998, 8.605], [0.747, 5.16, 5.541], [9.504, 9.749, 13.784], [3.81, 9.864, 6.18], [10.487, 7.125, 9.778], [7.723, 1.009, 11.211], [5.891, 8.246, 12.946], [3.244, 1.491, 12.474], [7.202, 4.192, 7.591], [10.064, 4.243, 6.203], [7.088, 6.316, 11.644], [3.37, 5.662, 11.274], [5.148, 2.332, 8.944], [7.341, 6.294, 5.992], [0.371, 0.977, 8.808], [4.128, 2.573, 11.674], [2.325, 10.488, 10.486], [2.702, 7.331, 5.668], [9.688, 4.899, 7.654], [8.979, 2.593, 8.628], [5.714, 4.137, 5.576], [1.767, 5.873, 11.197], [3.666, 4.122, 11.727], [8.31, 5.055, 9.778], [9.943, 1.676, 7.676], [3.904, 6.634, 12.44], [5.21, 1.019, 7.957], [3.463, 9.264, 12.602], [9.956, 0.922, 24.617], [1.227, 1.832, 18.794], [8.475, 4.245, 18.813], [1.207, 3.315, 22.601], [2.96, 4.732, 23.082], [1.207, 2.07, 24.189], [8.213, 7.314, 24.192], [9.919, 5.713, 19.177], [6.459, 4.733, 23.082], [8.232, 3.081, 20.476], [8.06, 2.238, 15.312], [8.192, 8.291, 20.504], [4.828, 2.588, 15.761], [2.918, 0.452, 19.232], [4.563, 4.412, 18.838], [8.218, 8.564, 22.609], [1.161, 6.748, 15.48], [1.209, 5.843, 22.802], [9.96, 9.978, 23.095], [1.21, 8.564, 22.609], [1.207, 3.125, 20.488], [10.012, 7.177, 20.624], [9.963, 8.611, 24.571], [2.958, 8.613, 24.565], [8.208, 2.067, 24.187], [2.957, 3.365, 24.557], [2.892, 0.623, 17.215], [6.412, 5.854, 19.12], [9.958, 3.363, 24.562], [4.708, 0.594, 22.798], [9.986, 1.916, 20.618], [9.958, 9.699, 20.95], [4.715, 9.903, 19.197], [6.465, 0.512, 17.092], [4.691, 8.359, 20.533], [2.888, 5.794, 19.157], [4.71, 5.847, 22.794], [1.198, 4.583, 19.128], [6.456, 3.364, 24.553], [6.431, 7.189, 20.736], [2.956, 9.981, 23.091], [6.521, 0.41, 19.172], [2.963, 6.17, 24.61], [9.85, 0.892, 17.112], [8.21, 0.591, 22.803], [9.906, 4.438, 20.958], [3.008, 1.963, 20.612], [3.034, 4.492, 20.921], [2.958, 0.924, 24.613], [6.5, 9.686, 20.953], [1.206, 0.592, 22.804], [4.706, 3.32, 22.598], [6.458, 9.982, 23.09], [6.473, 4.482, 20.771], [6.46, 6.17, 24.609], [4.751, 1.905, 18.665], [8.214, 3.315, 22.601], [8.211, 5.844, 22.798], [9.944, 0.427, 19.183], [4.716, 3.134, 20.499], [4.707, 2.07, 24.183], [4.711, 7.317, 24.188], [9.959, 6.168, 24.614], [9.96, 4.73, 23.086], [6.419, 1.927, 20.608], [1.21, 7.315, 24.193], [8.133, 6.847, 19.007], [6.461, 8.612, 24.562], [2.91, 9.697, 20.966], [4.709, 8.569, 22.606], [6.456, 0.924, 24.611], [1.166, 8.373, 20.478], [10.071, 8.713, 16.608], [1.196, 7.075, 18.572], [1.488, 2.336, 16.922], [2.849, 3.321, 17.078], [4.177, 8.531, 17.176], [5.968, 6.35, 16.946], [1.194, 9.796, 19.033], [1.78, 9.389, 15.205], [0.402, 7.186, 16.798], [6.281, 1.26, 15.35], [0.071, 10.284, 15.435], [9.774, 5.959, 17.141], [5.004, 10.475, 14.603], [0.114, 3.401, 16.884], [8.21, 1.74, 18.856], [6.486, 3.519, 17.402], [4.851, 3.13, 17.403], [4.687, 6.902, 19.098], [2.822, 7.195, 20.632], [1.311, 1.582, 15.415], [8.728, 2.733, 17.086], [3.539, 9.865, 15.801], [8.222, 9.714, 19.047], [3.294, 5.979, 17.038], [4.131, 7.736, 14.792], [4.482, 7.011, 16.483]]}, "structure_after_r2SCAN": {"cell_angstrom": [10.5, 10.5, 30.0], "elements": "O O O Si O O Si O O Si Si Si O O Si Si O Si O Si O Si Si Si O O Si O Si O O O Si Si O O Si O O Si O O Si O O O O O O O O O O Si O Si Si O O Si O O O O O O O O Si O O O O O O O Hf Hf Hf Hf Hf Hf O Hf O Hf O O O O Hf O Hf O O O Hf O O Hf O O O O O O Hf Hf O O O O Hf Hf O O O O O O O O O O Hf O O O O O Hf Hf Hf Hf O Hf O Hf O O O O O Hf O O V O O O O O V Zr Zr O O O O O V O O O Zr Zr O O O V", "tags": "10010000100000111011110111110010001010000100001011110011000110000111010121122221211111121222112222112211111121212121211121222121221122221212122111111111111111111111111111", "positions_angstrom": [[1.166, 10.543, 12.772], [1.394, 6.51, 7.64], [8.62, 4.161, 5.383], [0.34, 6.705, 11.3], [8.257, 10.079, 8.923], [5.277, 7.773, 5.855], [3.845, 8.242, 6.423], [9.301, 0.424, 6.821], [5.376, 8.172, 10.417], [4.896, 7.31, 9.134], [1.675, 0.043, 9.009], [8.517, 4.153, 8.511], [9.757, 8.275, 7.554], [2.667, 0.768, 7.972], [8.354, 10.175, 10.541], [6.986, 2.458, 11.285], [5.643, 2.418, 12.231], [6.628, 7.547, 6.709], [4.114, 6.049, 9.866], [2.593, 0.081, 12.055], [4.064, 2.129, 10.115], [6.517, 7.868, 11.556], [4.367, 3.67, 6.426], [4.246, 8.044, 13.208], [9.882, 10.1, 11.028], [9.658, 5.737, 11.877], [8.216, 5.22, 11.365], [0.407, 8.02, 12.249], [2.022, 5.938, 6.258], [6.277, 7.185, 8.276], [7.724, 8.856, 11.226], [3.202, 4.806, 6.291], [3.911, 0.792, 6.961], [8.727, 9.536, 7.472], [6.501, 2.734, 9.75], [3.847, 7.892, 8.027], [10.416, 9.561, 12.469], [3.892, 2.138, 6.003], [4.679, 3.568, 8.015], [0.535, 7.675, 8.361], [0.061, 2.708, 6.552], [7.86, 3.702, 11.87], [7.195, 4.681, 6.054], [7.486, 8.92, 6.641], [1.434, 8.998, 8.605], [0.747, 5.16, 5.541], [9.444, 9.844, 13.725], [3.81, 9.864, 6.18], [10.482, 7.137, 9.782], [7.699, 1.012, 11.212], [5.839, 8.247, 12.971], [3.209, 1.534, 12.452], [7.202, 4.192, 7.591], [10.064, 4.243, 6.203], [7.05, 6.325, 11.641], [3.346, 5.693, 11.283], [5.148, 2.332, 8.944], [7.341, 6.294, 5.992], [0.371, 0.977, 8.808], [4.106, 2.605, 11.66], [2.346, 10.496, 10.466], [2.702, 7.331, 5.668], [9.688, 4.899, 7.654], [8.979, 2.593, 8.628], [5.714, 4.137, 5.576], [1.742, 5.896, 11.211], [3.653, 4.154, 11.723], [8.299, 5.055, 9.779], [9.943, 1.676, 7.676], [3.864, 6.663, 12.46], [5.21, 1.019, 7.957], [3.44, 9.302, 12.578], [9.571, 1.202, 24.628], [0.838, 2.093, 18.828], [7.981, 4.56, 18.829], [0.822, 3.595, 22.612], [2.574, 5.012, 23.093], [0.822, 2.35, 24.2], [7.828, 7.594, 24.203], [9.512, 5.977, 19.181], [6.074, 5.013, 23.092], [7.839, 3.357, 20.489], [7.736, 2.395, 15.284], [7.822, 8.581, 20.52], [4.277, 2.77, 15.776], [2.532, 0.722, 19.238], [4.253, 4.663, 18.834], [7.833, 8.844, 22.62], [0.898, 7.01, 15.56], [0.823, 6.123, 22.812], [9.574, 10.258, 23.106], [0.825, 8.844, 22.62], [0.823, 3.397, 20.501], [9.654, 7.445, 20.618], [9.578, 8.891, 24.582], [2.573, 8.893, 24.576], [7.823, 2.347, 24.198], [2.571, 3.645, 24.568], [2.5, 0.833, 17.221], [6.069, 6.123, 19.19], [9.572, 3.643, 24.573], [4.322, 0.874, 22.809], [9.601, 2.195, 20.641], [9.57, 9.972, 20.964], [4.331, 10.161, 19.198], [6.075, 0.79, 17.099], [4.312, 8.626, 20.545], [2.532, 6.05, 19.163], [4.325, 6.127, 22.805], [0.81, 4.87, 19.164], [6.071, 3.644, 24.564], [6.062, 7.474, 20.772], [2.571, 10.261, 23.102], [6.14, 0.678, 19.168], [2.578, 6.45, 24.621], [9.529, 1.166, 17.135], [7.825, 0.871, 22.814], [9.496, 4.713, 20.956], [2.621, 2.236, 20.629], [2.674, 4.772, 20.914], [2.573, 1.204, 24.624], [6.118, 9.971, 20.957], [0.821, 0.872, 22.815], [4.32, 3.6, 22.609], [6.073, 10.262, 23.101], [6.081, 4.758, 20.83], [6.075, 6.45, 24.62], [4.334, 2.158, 18.664], [7.829, 3.595, 22.612], [7.826, 6.124, 22.809], [9.568, 0.701, 19.208], [4.328, 3.397, 20.515], [4.322, 2.35, 24.194], [4.326, 7.597, 24.199], [9.574, 6.448, 24.625], [9.575, 5.01, 23.097], [6.029, 2.204, 20.59], [0.825, 7.595, 24.204], [7.766, 7.151, 19.034], [6.076, 8.892, 24.573], [2.534, 9.971, 20.976], [4.324, 8.849, 22.617], [6.071, 1.204, 24.622], [0.801, 8.638, 20.494], [9.78, 9.005, 16.642], [0.865, 7.346, 18.558], [1.052, 2.606, 16.95], [2.408, 3.575, 17.177], [3.894, 8.739, 17.165], [5.687, 6.526, 17.026], [0.812, 10.061, 19.056], [1.515, 9.638, 15.219], [0.066, 7.454, 16.832], [5.876, 1.589, 15.367], [-0.204, 10.522, 15.433], [9.41, 6.246, 17.148], [4.742, 10.679, 14.643], [-0.31, 3.691, 16.926], [7.847, 2.011, 18.869], [6.096, 3.616, 17.269], [4.44, 3.372, 17.399], [4.323, 7.161, 19.121], [2.447, 7.462, 20.636], [0.929, 1.864, 15.428], [8.338, 2.94, 17.064], [3.264, 10.097, 15.848], [7.842, 9.993, 19.052], [3.011, 6.178, 17.047], [3.977, 7.837, 14.799], [4.221, 7.196, 16.52]]}, "run_times": ["melt and quench of 2 cells with the learned potential PET-MAD, 64 runs (170 atoms): 2,926 to 6,431 s each on 4 vCPUs (AMD EPYC, Intel Xeon).", "r²SCAN relaxation, 128 runs (170 atoms): 110 to 1,240 s each on 16 vCPUs (AMD EPYC, Intel Xeon).", "HSE06 single point, 3 runs (170 atoms): 637 to 2,384 s each on 16 vCPUs (AMD EPYC, Intel Xeon)."]}